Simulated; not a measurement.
{"step": "Ir(C2H4)2(acac)* → Ir(CH3C(O)CC(CH3)O)(C2H4)2* + H*", "covered_by": "CO*, 14 in the cell, or 7.7 a nm²", "abbreviations": {"acac": "acetylacetonate, C5H7O2"}, "face": "Ir(211)", "about": "Part of a network of reactions for the thermal atomic layer deposition of Ir on itself. The slab was cut from the crystal at rev-vdW-DF2's lattice (a = 3.859 Å), and is 8.5 Å thick, with its lowest 50% of atoms held. It has (111) terraces three atoms wide, between (100) steps. In rev-vdW-DF2's tests of this slab with Cl, CO and an adatom, a finer k-mesh than the energies' moved an energy of adsorption by up to 0.008 eV (0.4%), a wider cell (where the site was the same) by 0.009 eV (0.5%), and more held layers by 0.02 eV (1.2%), where the percentages are of those energies' mean size.", "method": "Plane-wave PAW DFT in our DFT code. rev-vdW-DF2 made the structures and vibrations, from starts that learned potentials proposed, and r²SCAN+rVV10, optB88-vdW and RPBE are single points on those structures. optB88-vdW is close kin to rev-vdW-DF2, so their agreement shows little. RPBE has no dispersion, so it binds large fragments too weakly, to the slab and to each other. A star marks what is adsorbed. Energies are electronic, with no zero-point energy unless they say so. PET-MAD ran with D3 dispersion. The slab is Ir120, with its lowest 60 atoms held, in a cell of 1.82 nm² by 27.5 Å, with a dipole correction. Its k-mesh is 2×2 shifted for structures and 2×2 shifted for energies, which are extrapolated from a Gaussian smearing of 0.2 eV. Each energy had a search for lower electronic states. rev-vdW-DF2's also tested for a magnet, and the other methods have spin only where it found one. In a bond or a structure the slab's atoms are marked (s) and the layer's (l), and z is from the slab's highest atom under the layer alone. Atoms count as bonded within 1.22 times the sum of their covalent radii plus 0.1 Å, and hollows of different stacking aren't told apart. Wavenumbers are with the slab held still, so by the reduced mass the stretch of a bond to one of its atoms is too low, by up to about half where that atom is much the lighter. The layer is held still too, so the stretch of a heavy atom's bond to one of its light atoms can be several times too low. The layer's copies are spectators, and whatever the equation names is added to them. Every structure has that same count, which stay whole on the slab but are arranged anew, and its energy is taken against the layer alone, as its own search arranged it, which needn't be the lowest way. What is added can squeeze the spectators into the rest of a small cell, which can cost more than on a wide face at this coverage. Only a metal atom that is added, bare or in a complex, may bond to spectators, and not if one of its ligands is their like. Any other bond to one counts as another species, and so as another step. Whether such a layer would form, or last at a process's temperature, isn't tested here. Each reactant and product is at its lowest found, in a cell of its own with the whole layer. But Ir(C2H4)2(acac)* was sought by landing the free molecule, so a lower form may lie behind a barrier. A path may pass through such a form, and the values still count from the given one.", "the_layer_alone_in_rev-vdW-DF2": {"copies_by_their_bonds": {"C to 1 Ir": 14}}, "search": "The learned potential PET-MAD began 18 scans and 40 guesses with the bonds half made, tried tops in 64 further arrangements of the spectators, and refined the lowest. DFT tried 2 of its lowest paths, and a lower one may exist. Moves between sites, of the spectators too, are taken to be faster than the step.", "known_errors": ["Against 15 barriers of small molecules on Ru, Rh, Ir and NiAl, derived from measurements (three are those of functionals that match molecular beams, one of them RPBE), the mean absolute error was 0.41 eV (46% of the mean size) in rev-vdW-DF2, 0.50 (55%) in r²SCAN+rVV10, 0.35 (39%) in optB88-vdW and 0.16 (18%) in RPBE. On average rev-vdW-DF2 put the 7 from the gas 0.56 eV (77%) too low, the 5 splittings on the surface 0.29 eV (31%) too low and the 3 recombinations 0.28 eV (22%) too high. In rev-vdW-DF2, 29 differences between them of over 0.2 eV (0.87 on average) were 58% off, and 86% had the right sign. So rev-vdW-DF2 missed our pass mark (0.2 eV and 25%, with differences under 50% off and 85% right in sign). RPBE met it. Trends between faces are barely tested. No measured case had a halogen, a precursor or a large ligand, or was on Mo or a silicide.", "In all 26 whole reactions that were checked against tabulated enthalpies (of metal halides, carbonyls and RuO₄), all four methods put the way from the gaseous precursor to the film too far uphill, by a mean 1.6 to 1.9 eV a molecule (47% to 57% of the mean size). Their spread doesn't show this error, and how it's shared among the steps is unknown.", "That check is of clean faces. Among spectators only two values were checked, water's binding among O on Ru and CO's barrier to burning among O on Rh (with 0.44 of a layer, against the measured 0.5), and the mean absolute error was 0.18 eV (20% of the mean size) in rev-vdW-DF2, 0.33 (37%) in r²SCAN+rVV10, 0.18 (21%) in optB88-vdW and 0.27 (30%) in RPBE. These are too few for a pass.", "A lower arrangement may exist. A fragment that is no step's reactant has seldom had such a start.", "Of 161 random states and tops on covered faces, a search twice as long from another seed found one lower by over 0.1 eV for 29 (18%), by 1.12 eV at most, and only a higher one for 25. It found one for 1 of the 2 that had none.", "In 14 random cases with no spin in the narrower cells, VASP's r²SCAN+rVV10 gave the saddles' heights over their two ends within 0.008 eV of this program's on average (1.0% of their mean size), and 0.04 eV at worst."], "outcome": "The top is a saddle that was converged on DFT's forces, with a negative curvature along its mode. DFT relaxations from its two sides gave the structures before and after it. Those could stop at 0.05 eV/Å, so either may be a shelf and no true minimum.", "top_above_the_reactants_eV": {"covered": {"rev-vdW-DF2": 0.72, "r²SCAN+rVV10": 0.63, "optB88-vdW": 1.09, "RPBE": 1.42, "range": "0.79 eV, 82% of their mean size (0.46 eV without RPBE)"}, "clean": {"rev-vdW-DF2": 0.83, "r²SCAN+rVV10": 0.93, "optB88-vdW": 0.8, "RPBE": 0.57}}, "top_above_the_free_molecule_eV": {"covered": {"rev-vdW-DF2": -0.21, "r²SCAN+rVV10": -0.88, "optB88-vdW": -0.06, "RPBE": 4.38, "range": "5.26 eV, 380% of their mean size (0.82 eV without RPBE)", "signs": "differ, but only by RPBE's"}, "clean": {"rev-vdW-DF2": -2.37, "r²SCAN+rVV10": -2.98, "optB88-vdW": -2.3, "RPBE": 0.11}}, "rise_of_the_top_from_the_clean_face_eV": {"rev-vdW-DF2": 2.16, "r²SCAN+rVV10": 2.1, "optB88-vdW": 2.24, "RPBE": 4.27, "range": "2.17 eV, 81% of their mean size (0.14 eV without RPBE)", "signs": "agree"}, "entrance": {"about": "A rough estimate of what it costs to get through the layer. PET-MAD pressed the molecule through the layer onto the slab and lifted it off in several ways, and DFT relaxed only the highest point of the lowest one or two, with the height of its centre held and springs that keep its bonds from stretching far, which can raise it. A point whose layer then moved by over 0.8 Å is passed over, so the easiest way in may be lower. It lay 1.9 Å from the slab. That is no saddle, it includes any rearranging of the layer, and the factor has no entropy. In rev-vdW-DF2 it takes 0.6 eV/Å to hold it there, so it's on a steep slope, and the top lies elsewhere. The layer moved by up to 0.7 Å in that relaxation, so a point further in may lie higher.", "above_the_free_molecule_eV": {"rev-vdW-DF2": 0.21, "r²SCAN+rVV10": -0.26, "optB88-vdW": 0.17, "RPBE": 3.64, "range": "3.90 eV, 364% of their mean size (0.47 eV without RPBE)", "signs": "differ"}, "°C": [200, 300, 400], "log10_Boltzmann_factor": {"rev-vdW-DF2": [-2.3, -1.9, -1.6], "r²SCAN+rVV10": [0.0, 0.0, 0.0], "optB88-vdW": [-1.8, -1.5, -1.3], "RPBE": [-38.8, -32.0, -27.3], "range": [38.8, 32.0, 27.3], "range_without_RPBE": [2.3, 1.9, 1.6]}}, "rates": {"about": "By transition-state theory, at kT/h over the highest in free energy of the top and the two sides, with no tunnelling, diffusion or count of equivalent paths. Where two fragments meet, a constant is per site, and is to be multiplied by both coverages. The adsorbate's atoms vibrate harmonically on a rigid slab, with imaginary modes and those under 50 cm⁻¹ raised to that, which understates the entropy of what is loosely bound. They leave out the layer's own vibrations and the entropy of its arrangements. The products apart have no energy here, so no rise to them is counted.", "°C": [200, 300, 400], "forward": {"rev-vdW-DF2_zero_point_change_to_the_top_eV": -0.21, "rev-vdW-DF2_prefactor_over_the_top_at_300_°C_per_s": "3.0e+12", "log10_rate_constant_per_s": {"rev-vdW-DF2": [7.0, 8.0, 8.8], "r²SCAN+rVV10": [7.9, 8.8, 9.4], "optB88-vdW": [3.1, 4.8, 6.0], "RPBE": [-0.5, 1.8, 3.5], "range": [8.4, 7.0, 5.9], "range_without_RPBE": [4.8, 4.0, 3.4]}}, "from_the_gas": {"about": "Of an ideal gas that is trapped at every collision, and then either leaves or takes this step, on 15 sites a nm². It assumes a free way to where the path begins, which may be a ready hole in the layer, so the real chance may be orders of magnitude lower, as by the entrance's factor.", "collisions_per_site_and_s_at_10_Pa": [4300.0, 3900.0, 3600.0], "log10_chance_per_collision_if_the_way_in_is_free": {"rev-vdW-DF2": [-4.1, -4.7, -5.0], "r²SCAN+rVV10": [0.0, 0.0, -0.3], "optB88-vdW": [-5.7, -6.0, -6.1], "RPBE": [-53.0, -45.0, -39.3], "range": [53.0, 45.0, 39.0], "range_without_RPBE": [5.7, 6.0, 5.8]}}}, "in_rev-vdW-DF2": {"apart": {"Ir(C2H4)2(acac)*": "Ir to 2 Ir; C to 1 Ir"}, "along_the_path": {"before": {"eV_against_the_top_on_the_structures_mesh": -0.15, "parting_C20–H21_Å": 1.18, "bonded": "Ir to 3 Ir; C to 1 Ir (×2); C to 2 Ir; H to 1 Ir"}, "top": {"eV_against_the_top_on_the_structures_mesh": 0.0, "parting_C20–H21_Å": 1.51, "bonded": "Ir to 3 Ir; C to 1 Ir (×2); C to 2 Ir; H to 1 Ir"}, "after": {"eV_against_the_top_on_the_structures_mesh": -0.51, "parting_C20–H21_Å": 2.43, "bonded": "Ir to 3 Ir; C to 1 Ir (×2); C to 2 Ir; H to 1 Ir"}}, "at_the_top": {"bonds_to_the_slab_Å": {"Ir1–Ir(s)": [2.71, 2.73, 2.88], "C2–Ir(s)": [2.35], "C20–Ir(s)": [2.12, 2.16], "H21–Ir(s)": [1.64], "C22–Ir(s)": [2.22]}, "own_bonds_Å": {"Ir1–C2": 2.22, "Ir1–C5": 2.15, "C2–C5": 1.42, "Ir1–C8": 2.22, "Ir1–C11": 2.2, "C8–C11": 1.41, "C14–C18": 1.48, "Ir1–O19": 2.24, "C18–O19": 1.25, "C18–C20": 1.5, "C20–C22": 1.54, "C22–C23": 1.51, "Ir1–O27": 2.03, "C22–O27": 1.35}, "bader_charge_e": 0.31, "bader_charges_e": {"Ir1": 0.7, "C2": -0.18, "C5": -0.06, "C8": -0.08, "C11": -0.08, "C14": -0.0, "C18": 0.86, "O19": -1.05, "C20": -0.23, "C22": 0.54, "C23": 0.03, "O27": -0.97}, "work_function_eV": {"the_layer_alone": 6.36, "with_it": 5.42}, "wavenumbers_cm-1": "626i 50 88 101 110 113 133 143 148 172 181 189 199 216 233 247 253 258 278 308 339 356 367 393 453 457 475 504 538 589 634 678 727 733 804 812 850 878 888 927 940 968 976 983 986 1004 1009 1031 1117 1158 1162 1186 1188 1208 1211 1329 1338 1363 1393 1401 1410 1413 1416 1449 1479 1532 2050 2592 2920 2949 3015 3016 3026 3039 3057 3064 3078 3084 3111 3132 3147", "to_the_nearest_spectators_Å": ["H17–O(l) 2.31", "H26–O(l) 2.37", "H3–C(l) 2.42"], "structure_Å": "Ir1 0.00 0.00 1.91; C2 2.13 -0.56 2.19; H3 2.75 -1.28 1.57; H4 2.68 0.36 2.42; C5 1.30 -1.14 3.18; H6 1.29 -0.68 4.17; H7 1.09 -2.21 3.16; C8 -1.40 -0.91 3.38; H9 -2.15 -0.15 3.60; H10 -0.90 -1.35 4.24; C11 -1.48 -1.62 2.16; H12 -1.02 -2.60 2.07; H13 -2.30 -1.42 1.47; C14 1.19 3.83 3.70; H15 1.60 3.45 4.65; H16 0.38 4.55 3.90; H17 1.96 4.38 3.14; C18 0.67 2.71 2.89; O19 0.61 1.56 3.39; C20 0.11 2.88 1.51; H21 0.15 4.39 1.58; C22 -1.37 2.48 1.44; C23 -2.34 3.41 2.13; H24 -3.37 3.17 1.84; H25 -2.26 3.26 3.23; H26 -2.15 4.46 1.90; O27 -1.63 1.20 1.75; Ir(s) -0.83 -0.15 -0.84; Ir(s) 1.02 1.68 0.01; Ir(s) 1.58 -0.99 -0.06; Ir(s) 0.47 4.35 -0.03; Ir(s) -1.43 2.57 -0.78; O(l) 3.32 5.88 2.02; O(l) -4.06 5.83 1.59; C(l) 2.75 -3.68 1.75"}}, "notes": ["In RPBE the reactant lies above the free molecule at this structure, so barriers and rates from that state mean little there."], "doubts": ["Some of these results are doubtful; see the notes after them."], "notes_on_the_results": {"doubts": ["On PET-MAD 16 of 112 starts of Ir(C2H4)2(acac)* on the clean face broke up, so it may split as it lands. Its state is only the lowest that stayed whole."]}, "run_times": ["a search for a fragment's layers with the learned potential PET-MAD (196 atoms): 5,091 s on 16 vCPUs (AMD EPYC).", "anneals by molecular dynamics, and relaxations with a learned potential, and not DFT (148 atoms): 40 s on one shared H100.", "relaxations with a learned potential, and not DFT (148 atoms): 1 s on one shared H100.", "rev-vdW-DF2 relaxation of a slab in our DFT code, 4 runs (148 atoms): 504 to 1,521 s each on 16 vCPUs (AMD EPYC, Intel Xeon).", "rev-vdW-DF2 single point on a slab in our DFT code, with a search for lower electronic states, 4 runs (148 to 175 atoms): 121 to 727 s each on 16 vCPUs (AMD EPYC, Intel Xeon).", "a search for a fragment's poses with the learned potential PET-MAD (147 atoms): 2,318 s on 16 vCPUs (AMD EPYC).", "a search for a step's saddles with the learned potential PET-MAD, 2 runs (147 to 175 atoms): 2,795 to 3,023 s each on 16 vCPUs (AMD EPYC, Intel Xeon).", "a search for a fragment's poses among spectators with the learned potential PET-MAD (175 atoms): 2,442 s on 16 vCPUs (AMD EPYC).", "rev-vdW-DF2 search for a saddle and its ends in our DFT code, with the learned potential PET-MAD choosing the steps (175 atoms): 2,004 s on 16 vCPUs (AMD EPYC).", "r²SCAN+rVV10 single point on a slab in our DFT code, with a search for lower electronic states, 2 runs (148 to 175 atoms): 468 to 1,122 s each on 16 vCPUs (Intel Xeon).", "optB88-vdW single point on a slab in our DFT code, with a search for lower electronic states, 2 runs (148 to 175 atoms): 105 to 109 s each on 16 vCPUs (AMD EPYC).", "RPBE single point on a slab in our DFT code, with a search for lower electronic states, 2 runs (148 to 175 atoms): 74 to 102 s each on 16 vCPUs (AMD EPYC, Intel Xeon).", "rev-vdW-DF2 force constants of an adsorbate by finite differences in our DFT code, 5 runs (175 atoms): 1,853 to 6,021 s each on 16 vCPUs (Intel Xeon)."]}